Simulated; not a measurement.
{"formula": "Rb2ZrMo3O12", "space_group": "C2/c", "property": "Bader charges", "method": {"name": "r²SCAN, with Bader's analysis of the density", "program": "our DFT code", "known_error": "In our tests on over 100 crystals, our DFT code's and VASP's mean charges of an element differed by 0.01 e in the median, and by about 0.3 e at most, in perchlorates, where our DFT code's match a calculation with all the electrons."}, "notes": ["Sites are numbered by element in the order of the structure's list, and are given only where an element's atoms differ by 0.05 e or more.", "A Bader charge is not an oxidation state: in a salt it's usually smaller, and in an alloy it also counts how the atoms share the space.", "Our own script averages the atoms' charges, and gives any maximum of the density on a bond between two like atoms of a non-metal or metalloid to those atoms.", "The remaining notes are on the crystal's structure and ground state.", "In a wide-gap oxide of Ti, V, Nb, Ta, Mo or W, the gap in r²SCAN is typically 0 to 15% below the measured edge of absorption, by our tests."], "values": {"mean_charges_e": {"Rb": 0.91, "Zr": 2.76, "Mo": 2.72, "O": -1.06}, "charges_of_unlike_sites_e": {"O1": -1.16, "O2": -0.97, "O3": -1.16, "O4": -1.16, "O5": -0.96, "O6": -0.95}, "mean_basin_volumes_Å3": {"Rb": 27.2, "Zr": 10.1, "Mo": 11.0, "O": 18.2}}, "structure": {"cell": {"a": 18.729, "b": 6.856, "c": 10.695, "beta": 105.46}, "sites": [["Rb", "8f", 0.166, 0.4519, 0.0571], ["Zr", "4a", 0, 0, 0], ["Mo", "4e", 0, 0.6083, 0.25], ["Mo", "8f", 0.1368, 0.1038, 0.3271], ["O", "8f", 0.0202, 0.2435, 0.8955], ["O", "8f", 0.0759, 0.4639, 0.2538], ["O", "8f", 0.078, 0.1592, 0.4342], ["O", "8f", 0.0858, 0.0824, 0.1568], ["O", "8f", 0.1754, 0.1215, 0.8746], ["O", "8f", 0.211, 0.2607, 0.3475]], "relaxed_in": "r²SCAN", "starting_structure": "a calculated one from the Materials Cloud three-dimensional crystals database, as copied in the data set Massive Atomic Diversity"}, "ground_state": {"method": "r²SCAN", "program": "our DFT code", "energy_above_hull_meV_per_atom": 4, "magnetic_order": "none"}, "notes_on_the_results": {"notes": ["The basins leave out 5% of the cell, where the density is under 0.001 electrons per bohr³."]}, "run_times": {"this_property": ["Our DFT code, r²SCAN single point with Bader charges (36 atoms, 72 k-points): 29 s on 16 vCPUs (AMD EPYC)."]}}